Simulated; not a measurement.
{"formula": "C22H30N2O12", "space_group": "P-1", "property": "relaxed structure and formation energy", "method": {"name": "r²SCAN+rVV10", "program": "dft", "known_error": "On molecular and organic crystals with hydrogen in our tests, none with a Hubbard U, it put 14 formation energies 0.1 eV per atom below their measured enthalpies, and made volumes 5% too small, on average. Its competing phases and elements may have used any of our builds. Put on one zero, their energies agreed within 0.13 meV per atom in nine of ten, but about one magnetic run in fifty ended in another state."}, "notes": ["The hull is built from a list of measured and predicted phases of these elements, in the same method. Most of those were relaxed by a learned potential and then loosely by DFT, which in a few left the potential's cell as it was.", "The formation energy leaves out zero-point energy, which matters with so much hydrogen, and in our tests those of compounds rich in N–H bonds lay 0.06 to 0.19 eV per atom below their measured enthalpies.", "The cohesive energy is relative to free atoms, and not to free molecules.", "An organic compound can lie far above the hull and still keep, since its bonds change only over high barriers.", "The groups are judged by their atoms' distances, and leave out bonds to metals.", "A label such as C1 counts that element's sites, in the structure's order.", "The formation energy is relative to graphite, H₂ molecules, O₂ molecules and N₂ molecules.", "Our list of phases has no other structure of this formula, so none was compared.", "In a crystal of molecules, the gap in r²SCAN+rVV10 was typically 35 to 45% narrower than by G₀W₀ in our tests."], "structure": {"cell": {"a": 8.152, "b": 8.527, "c": 8.712, "alpha": 88.83, "beta": 87.19, "gamma": 65.42}, "sites": [["C", "2i", 0.0098, 0.1868, 0.3829], ["C", "2i", 0.1448, 0.4992, 0.587], ["C", "2i", 0.1666, 0.3488, 0.4868], ["C", "2i", 0.1798, 0.6672, 0.1501], ["C", "2i", 0.2406, 0.9059, 0.0297], ["C", "2i", 0.2568, 0.7373, 0.0199], ["C", "2i", 0.2858, 0.1572, 0.9185], ["C", "2i", 0.3049, 0.977, 0.9088], ["C", "2i", 0.338, 0.6394, 0.8892], ["C", "2i", 0.3869, 0.8795, 0.7776], ["C", "2i", 0.4029, 0.7105, 0.7676], ["H", "2i", 0.058, 0.6847, 0.4109], ["H", "2i", 0.0355, 0.2116, 0.263], ["H", "2i", 0.1226, 0.0734, 0.4235], ["H", "2i", 0.0971, 0.4847, 0.7034], ["H", "2i", 0.1148, 0.831, 0.6043], ["H", "2i", 0.176, 0.9812, 0.1308], ["H", "2i", 0.1967, 0.356, 0.0533], ["H", "2i", 0.2142, 0.3627, 0.37], ["H", "2i", 0.2607, 0.2293, 0.5375], ["H", "2i", 0.2728, 0.5106, 0.5913], ["H", "2i", 0.3089, 0.7959, 0.3507], ["H", "2i", 0.3491, 0.5086, 0.8796], ["H", "2i", 0.4371, 0.9348, 0.6834], ["H", "2i", 0.4899, 0.8138, 0.3232], ["H", "2i", 0.4623, 0.6885, 0.549], ["O", "2i", 0.1386, 0.7539, 0.2749], ["O", "2i", 0.1552, 0.5337, 0.1333], ["O", "2i", 0.206, 0.2349, 0.0476], ["O", "2i", 0.3383, 0.229, 0.8163], ["O", "2i", 0.3983, 0.8226, 0.4036], ["O", "2i", 0.4767, 0.6125, 0.641], ["N", "2i", 0.0095, 0.663, 0.5235]], "relaxed_in": "r²SCAN+rVV10", "before_relaxation": {"source": "a measured one from the Crystallography Open Database", "space_group": "P-1", "cell": {"a": 8.44, "b": 8.594, "c": 8.936, "alpha": 88.53, "beta": 84.8, "gamma": 66.08}, "sites": [["C", "2i", 0.0134, 0.1879, 0.3847], ["C", "2i", 0.1347, 0.5011, 0.5862], ["C", "2i", 0.1596, 0.3507, 0.4898], ["C", "2i", 0.1863, 0.6613, 0.1525], ["C", "2i", 0.2404, 0.9037, 0.0308], ["C", "2i", 0.2566, 0.7362, 0.0216], ["C", "2i", 0.2827, 0.1555, 0.9186], ["C", "2i", 0.2996, 0.9762, 0.9102], ["C", "2i", 0.333, 0.6419, 0.89], ["C", "2i", 0.3765, 0.8813, 0.7787], ["C", "2i", 0.3925, 0.7147, 0.7693], ["H", "2i", 0.054, 0.6744, 0.4291], ["H", "2i", 0.063, 0.1972, 0.2856], ["H", "2i", 0.0897, 0.086, 0.4306], ["H", "2i", 0.0911, 0.4861, 0.6873], ["H", "2i", 0.0975, 0.8167, 0.6218], ["H", "2i", 0.1895, 0.9672, 0.1184], ["H", "2i", 0.2053, 0.3273, 0.0478], ["H", "2i", 0.2103, 0.3623, 0.3905], ["H", "2i", 0.2395, 0.2473, 0.5335], ["H", "2i", 0.2458, 0.5085, 0.5916], ["H", "2i", 0.327, 0.793, 0.351], ["H", "2i", 0.3442, 0.5301, 0.8831], ["H", "2i", 0.4167, 0.9295, 0.6978], ["H", "2i", 0.488, 0.809, 0.331], ["H", "2i", 0.4929, 0.6726, 0.578], ["O", "2i", 0.1476, 0.7446, 0.276], ["O", "2i", 0.167, 0.5279, 0.1358], ["O", "2i", 0.2119, 0.2295, 0.0489], ["O", "2i", 0.3285, 0.2274, 0.8163], ["O", "2i", 0.3982, 0.8223, 0.4022], ["O", "2i", 0.4642, 0.617, 0.6423], ["N", "2i", 0.0097, 0.6618, 0.5231]]}}, "values": {"formation_energy_eV_per_atom": -0.482, "energy_above_hull_meV_per_atom": 146, "cohesive_energy_eV_per_atom": 4.78, "band_gap_eV": 3.04, "gap_is_direct": true, "least_direct_gap_eV": 3.04, "density_g_per_cm3": 1.55, "volume_Å3_per_atom": 8.33, "magnetic_order": "none", "covalent_groups_of_non_metals_per_formula_unit": {"C6H16N2": 1, "C8H5O5": 2, "H2O": 2}, "dimensions_of_bonding": 0, "is_polar": false, "nearest_neighbours_Å": {"H–O": 0.98, "C–H": 1.08, "H–N": 1.08, "C–O": 1.23, "C–C": 1.39}, "neighbours": {"C1": "3 H at 1.09 Å and 1 N at 1.48 Å", "C2 and C3": "2 H at 1.09 Å (109 to 110° apart), 1 N at 1.49 Å and 1 C at 1.51 Å (N–C–C 110°)", "C4 and C7": "2 O at 1.23 to 1.31 Å (123° apart) and 1 C at 1.48 to 1.50 Å", "C5, C9 and C10": "1 H at 1.08 to 1.09 Å and 2 C at 1.39 to 1.40 Å (C–C–C 120°)", "C6 and C8": "3 C at 1.39 to 1.50 Å", "C11": "1 O at 1.35 Å and 2 C at 1.40 Å", "H1": "1 N at 1.08 Å, facing 1 O at 1.55 Å (N–H···O 164°)", "H2, H3, H4, H5, H6, H8, H9, H10, H12 and H13": "1 C at 1.08 to 1.09 Å", "H7, H11, H14 and H15": "1 O at 0.98 to 1.01 Å, facing 1 O at 1.58 to 1.73 Å (O–H···O 156 to 174°)", "O1, O2 and O4": "1 C at 1.23 to 1.28 Å", "O3 and O6": "1 H at 1.00 to 1.01 Å and 1 C at 1.31 to 1.35 Å", "O5": "2 H at 0.98 and 0.99 Å (104° apart)", "N": "1 H at 1.08 Å and 3 C (1 at 1.48 and 2 at 1.49 Å)"}, "lowest_mixture_of_other_formulas": [{"formula": "H2O", "space_group": "R-3", "share_of_atoms": 0.455, "formation_energy_eV_per_atom": -1.067, "structure_is_from": "the Materials Project"}, {"formula": "C", "share_of_atoms": 0.333}, {"formula": "NH3·H2O", "space_group": "Pbca", "share_of_atoms": 0.212, "formation_energy_eV_per_atom": -0.675}], "energy_above_that_mixture_meV_per_atom": 146}, "measured": ["Measured at an unlisted temperature: a = 8.440 Å, b = 8.594 Å, c = 8.936 Å, α = 88.53°, β = 84.80° and γ = 66.08° (Wang et al., CrystEngComm, 2012; COD 7238491). The relaxed volume is 6.8% smaller. In the measured cell, the relaxed fractional coordinates put every atom but H within 0.10 Å of its measured place, and every H within 0.37 Å. A measured place of H is often rough, above all where it was found with X-rays, which hardly see H and put it too near the atom that it is bonded to."], "notes_on_the_results": {"notes": ["DFT reaches this structure both by itself and after a learned potential has taken the relaxation's first steps. No distortion of lower symmetry was looked for, except any that an order of spins or orbitals brings, so the crystal may be unstable against one.", "Its volume ends 7% smaller than in the measured structure from which it began. The calculation leaves out thermal and zero-point expansion.", "The strongest bonds, judged by their lengths, form separate C₆H₁₆N₂, C₈H₅O₅ and H₂O groups, and the shortest contact between those is H–O at 1.55 Å. Between atoms other than H it is O–O at 2.53 Å.", "No moments survive from a start with parallel spins.", "The band gap is direct, at the zone-boundary point k = (0.5, 0.5, 0.5). Here k is in the reciprocal axes of the conventional cell."]}, "run_times": {"relaxation_and_ground_state": ["The learned potential PET-MAD, first guess at the structure, which DFT may not use (66 atoms): 55 s on 4 vCPUs (Intel Xeon).", "r²SCAN+rVV10 single point, 2 runs (66 atoms, 3×3×3 k-mesh, spin-polarised): 17 to 19 s each on 16 vCPUs (AMD EPYC).", "r²SCAN+rVV10 relaxation, 5 runs (66 atoms): from 14 s (18 k-points, 5 steps) to 28 s (3×3×3 k-mesh, 15 steps) on 16 vCPUs, summing to 94 s.", "r²SCAN+rVV10 single point with band energies, 3 runs (66 atoms, 3×3×3 k-mesh): from 10 s (bands at 15 k-points) to 54 s (bands at 54 k-points) on 16 vCPUs, summing to 88 s.", "Together these used 62 vCPU-minutes."]}}